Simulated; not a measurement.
{"material": "amorphous Si₇₆Zr₂₄ oxide", "nominal_atomic_percent": {"O": 66.67, "Si": 25.33, "Zr": 8.0}, "how_its_cells_were_made": "The learned potential PET-MAD-S 1.6 cooled 6 melts of about 100 atoms (starting temperature 4200 to 4500 K) at 91 to 99 K/ps, with its pressure corrected to DFT's, to 45% of their starting temperature, and then to 300 K in a few ps. VASP, in r²SCAN+rVV10 without spin, then relaxed each glass's atoms and volume at 0 K. Springs kept the hot anions from pairing. So fast a quench leaves more disorder than a real glass has, and the composition may really crystallise or unmix.", "cells": 6, "density": {"method": "The volume that VASP's r²SCAN+rVV10 gave after the learned potential's quench.", "known_error": "It was 4% from the measured density (root mean square) in 45 oxide glasses and dense films.", "caution": "Some of these results are doubtful; see the notes after them.", "g_per_cm3": 2.84, "notes_on_the_results": {"caution": ["In cell 5, 9.6% of the volume lies over 2.2 Å from any atom, where another cell of this glass has 3%. Such holes can put the density, the conductivity and the dielectric constants far under a dense film's."]}}, "thermal_conductivity": {"method": "Calculated by the harmonic theory of Allen and Feldman, in r²SCAN+rVV10 without spin, by our plane-wave PAW DFT code. That relaxed each cell's atoms again at its volume, to 0.003 eV/Å, and found its force constants by perturbation theory, at 500 eV and Γ. They were interpolated to 4×4×4 wavevectors, with the long-ranged forces of the Born charges. A mode's diffusivity sums its couplings to the others by the heat flux, and we gave that sum's delta function a Gaussian's standard deviation of 1.4 meV, which is four spacings of the lower half of the modes. The modes have Bose–Einstein statistics, and the structure is frozen at every temperature. Anharmonicity, the long free paths of sound waves, any electrons' heat and a film's interfaces are left out.", "known_error": "It usually reads low, and it failed its check on films. For about 55 bulk oxide glasses at room temperature, it gave a median 0.8 of the measured value, and 0.65 to 1.1 for eight in ten. About a quarter of those were measured as diffusivities, which we multiplied by our own heat capacities. For 19 oxide and nitride films the median was 0.8 too, but that range was 0.5 to 1.6, and it predicted the changes between one laboratory's films no better than assuming none. In–Zn and In–Ga–Zn oxides read 0.45 to 0.75, and no oxide of Hf or Zr could be checked. Other temperatures are nearly unchecked, and the cold values can be much lower still, as Si₃N₄'s was at 100 K.", "numerical_tests": "In tests on three to fourteen oxide cells each, other k-points, a higher cutoff or HSE06 moved the value at 300 K by under 2%. Twice the atoms moved Al₂O₃'s by 2%, and SiO₂'s by −1 ± 8%. VASP's force constants, with our own sum, agreed within 3% in two cells.", "cautions": ["Some of these results are doubtful; see the notes after them."], "at_300_k_w_per_m_k": 0.744, "its_standard_error_over_the_cells": 0.03, "by_cell_at_300_k_w_per_m_k": {"1": 0.77, "2": 0.708, "3": 0.74, "4": 0.812, "5": 0.618, "6": 0.818}, "thermal_diffusivity_at_300_k_mm2_per_s": 0.418, "by_temperature_w_per_m_k": {"100 K": 0.396, "150 K": 0.531, "200 K": 0.624, "250 K": 0.692, "300 K": 0.744, "400 K": 0.817, "500 K": 0.864, "600 K": 0.894}, "notes_on_the_results": {"cautions": ["In cells 2 and 3, some interpolated modes away from Γ are imaginary, and are left out."]}}, "minimum_thermal_conductivity": {"method": "Cahill and Pohl's formula, for comparison, with the speeds of sound from Voigt's averages of VASP's r²SCAN+rVV10 elastic constants. For those a learned potential proposed how the ions follow a strain.", "known_error": "For about 75 oxides and nitrides, the value at 300 K was a median 1.0 times the measured one, and 0.7 to 1.6 for eight in ten. Such cells' Young's moduli average about a fifth under the measured ones, so the speeds are probably a tenth low.", "longitudinal_and_transverse_speeds_km_per_s": [5.22, 3.03], "at_300_k_w_per_m_k": 0.94, "at_high_temperature_w_per_m_k": 1.0}, "thermodynamics": {"method": "Our harmonic sums over the same r²SCAN+rVV10 modes of our DFT code, at constant volume.", "known_error": "They weren't checked against measurements. They leave out anharmonicity, expansion, the glass transition and the configurational entropy.", "heat_capacity_j_per_g_k": {"100 K": 0.234, "150 K": 0.362, "200 K": 0.467, "250 K": 0.553, "300 K": 0.625, "400 K": 0.731, "500 K": 0.801, "600 K": 0.849}, "vibrational_entropy_at_300_k_j_per_k_and_mole_of_atoms": 15.5, "zero_point_energy_mev_per_atom": 95.7}, "vibrations": {"method": "Our sums over the same harmonic r²SCAN+rVV10 modes and Allen–Feldman diffusivities of our DFT code, with the cells pooled. A participation ratio is 1 where all atoms share a mode's energy equally.", "known_error": "They weren't checked against measurements. In four cells of various glasses, VASP's wavenumbers agreed within about 5 cm⁻¹ (root mean square). So small a cell describes the lowest band poorly, and overstates a localised mode's participation ratio.", "columns": ["per cent of the modes", "their mean diffusivity in mm²/s", "per cent of the conductivity at 300 K", "their mean participation ratio at Γ", "per cent of the infrared intensity at Γ, by the Born charges of every cell"], "by_wavenumber_per_cm": {"0 to 100": [6.8, 0.839, 21.6, 0.38, 0.3], "100 to 200": [13.2, 0.61, 29.3, 0.43, 1.1], "200 to 300": [13.1, 0.417, 18.5, 0.43, 3.0], "300 to 400": [13.2, 0.305, 12.2, 0.43, 6.5], "400 to 500": [11.4, 0.285, 8.6, 0.41, 10.5], "500 to 600": [7.3, 0.21, 3.4, 0.31, 4.9], "600 to 700": [4.9, 0.169, 1.5, 0.24, 4.5], "700 to 800": [5.7, 0.211, 1.7, 0.24, 5.5], "800 to 900": [5.0, 0.11, 0.6, 0.15, 7.3], "900 to 1000": [6.1, 0.147, 0.7, 0.15, 24.7], "1000 to 1100": [7.2, 0.258, 1.2, 0.22, 23.4], "1100 to 1200": [4.9, 0.276, 0.7, 0.16, 6.9], "1200 to 1300": [1.0, 0.128, 0.1, 0.05, 1.5]}}, "dielectric_response": {"method": "Perturbation theory in r²SCAN+rVV10 by our DFT code, on a shifted 2×2×2 mesh, with the ions' part from the harmonic modes at Γ. One soft mode can dominate that part in a cell, so these are medians over every cell.", "known_error": "These weren't themselves checked against measurements. In 356 oxide cells both constants were a median 2% above those of a method in VASP, whose static constant erred by about 25% against measured oxides. That one was 1.6 to 1.8 times too high for five of nine films with much La or Zr, and only 0.4 to 0.6 of the four highest measured constants, those of Nb₂O₅, SrTa₂O₆, LaLuO₃ and a bismuth borate.", "electronic_dielectric_constant": 2.6, "static_dielectric_constant": 6.6, "mean_born_charges_e": {"O": -1.8, "Si": 3.35, "Zr": 4.38}}, "run_times": ["r²SCAN+rVV10 relaxation, perturbation theory with a field and Allen–Feldman sums in our DFT code, 6 runs (99 to 102 atoms): 433 to 618 s each on 16 vCPUs (AMD EPYC)."]}